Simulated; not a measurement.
{"formula": "CsBa2Br5", "space_group": "P2_1/c", "property": "band gap", "method": {"name": "HSE06, without phonons or spin–orbit coupling, but for the values that name the coupling", "program": "dft", "known_error": "In our tests on ten ionic halides to which it gave 4 to 6 eV, HSE06 was 1.1 to 2.6 eV narrower than the measured band gap."}, "notes": ["The change that spin–orbit coupling makes to the gap is from HSE06 made self-consistent with it."], "values": {"band_gap_eV": 5.63, "gap_type": "direct", "valence_top_at": "Γ", "conduction_bottom_at": "Γ", "least_direct_gap_eV": 5.63, "band_gap_with_spin_orbit_eV": 5.48, "least_direct_gap_with_spin_orbit_eV": 5.48}, "structure": {"cell": {"a": 9.981, "b": 8.63, "c": 13.648, "beta": 90.19}, "sites": [["Cs", "4e", 0.0096, 0.0613, 0.3336], ["Ba", "4e", 0.2502, 0.573, 0.4906], ["Ba", "4e", 0.4981, 0.0352, 0.324], ["Br", "4e", 0.0415, 0.1812, 0.077], ["Br", "4e", 0.2728, 0.6887, 0.7217], ["Br", "4e", 0.2822, 0.5436, 0.9987], ["Br", "4e", 0.2847, 0.1611, 0.8089], ["Br", "4e", 0.4589, 0.1674, 0.0946]], "relaxed_in": "r²SCAN+rVV10", "starting_structure": "a measured one from the Crystallography Open Database"}, "ground_state": {"method": "r²SCAN+rVV10", "program": "dft", "energy_above_hull_meV_per_atom": 0, "band_gap_eV": 4.96, "magnetic_order": "none"}, "run_times": {"this_property": ["HSE06 single point with band energies (32 atoms, 4 k-points, bands at 6 k-points): 59 s on 32 vCPUs (AMD EPYC).", "r²SCAN+SOC single point with band energies (32 atoms, 8 k-points, with a search for the band edges over many further k-points): 70 s on 16 vCPUs (AMD EPYC).", "HSE06+SOC single point (32 atoms, 4 k-points): 85 s on 32 vCPUs (AMD EPYC).", "r²SCAN single point (32 atoms, 8 k-points): 29 s on 4 vCPUs (AMD EPYC).", "r²SCAN single point (32 atoms, 36 k-points): 18 s on 16 vCPUs (AMD EPYC).", "r²SCAN single point with band energies, 2 runs (32 atoms, 8 k-points): 15 s (bands at 5 k-points) and 40 s (bands at 32 k-points) on 16 vCPUs (AMD EPYC).", "Together these used 1.9 vCPU-hours."]}}